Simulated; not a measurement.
{"property": "capture of carriers at a defect's level", "host": "diamond", "formula": "C", "space_group": "Fd-3m", "defect": "N on a site of C next to an interstitial H", "symbol": "N_C–H_i", "level": "(+1/0)", "series": ["Capture at the levels of N_C–H_i in diamond", "Capture at the (+1/0) level of N_C in diamond, alone and with a neighbouring defect", "Capture at the (+1/0) level of H_i in diamond, alone and with a neighbouring defect"], "method": "Every value is calculated by DFT, and not measured, in our plane-wave PAW DFT code. Each is under its method's name: the screened hybrid HSE06; DD-r²SCAN, which is r²SCAN with a share of 1/ε∞ = 0.173 of unscreened exact exchange; the middle-range hybrid HISS; or plain r²SCAN, whose gap is too narrow. The cell has 216 sites, on r²SCAN's lattice, with a shifted 2×2×2 k-mesh and smooth cutoffs centred on 480 eV (HSE06 and HISS) and 510 eV (DD-r²SCAN and r²SCAN). Each charge's start came from a search of many sites, shapes and spins in r²SCAN and HSE06, on an earlier build. HSE06 relaxed those starts. To find two states that a downhill path joins, one charge's structure is then given the other charge and relaxed. Each method relaxed both states at those spins, and followed each along the line through the minima, with closed shells kept unpolarised. Lower electronic states were searched for at both minima's structures, and not at the other points. The points take a looser SCF tolerance than the default, which moved a test's energy by under 0.2 meV. Where the carrier leaves its orbital on the defect, the difference of the two curves is extended as a straight line. Levels have Kumagai and Oba's correction (Phys. Rev. B 89, 195205), and count from that method's own band edges. Cross-sections follow Alkauskas, Yan and Van de Walle (Phys. Rev. B 90, 075202), on each method's anharmonic curves. All take HSE06's electron–phonon coupling with the bands within 26 meV of the edge, uncorrected for the cell's charge, and a point charge's Sommerfeld factor at HSE06's harmonic mean mass. That analysis is by our own code. There is no spin–orbit coupling, dispersion term, vibrational entropy or narrowing of the gap by vibrations.", "lab_check": {"result": "This kind missed most of the marks that were set before it was compared with measurements. Only its levels passed. The figures are HSE06's, mostly for Si, Ge and GaN, and no gate oxide or silicon nitride was checked.", "levels": "Passed in HSE06 and DD-r²SCAN, and missed in the other two. 55 of 57 were found, and missed by 0.13 eV on average (10% of the gap), and by up to 0.67. DD-r²SCAN's missed by 0.13, HISS's by 0.18 and r²SCAN's by 0.28. Differences within a host missed by 0.14 eV, which is 90% of their mean size, though those over 0.2 eV had the right sign in 93% of pairs. The only three in oxides (Ga₂O₃ and ZnO) were all about 0.4 eV too shallow (34 to 71% of their depth). HSE06's gaps of GaN and AlN are 8% too narrow, and the other hybrids' 5 to 16% too wide. Oxides' gaps may be further off.", "relaxation_energies": "Missed. 20 were too large by 0.17 eV on average (53% of the measured mean), as an offset and not a factor, and the other hybrids' were larger still. In GaN about 0.07 eV of that comes from how the measured ones are defined. Changes within a host were good to 28%, and those over 0.1 eV had the right sign in 96% of pairs. Ten phonon energies were 37% too low, largely as they leave out the ions beyond the cell.", "light": "Missed. All 16 energies were too low, by 0.45 eV on average (17%; DD-r²SCAN's missed by 12% and HISS's by 11%) and by up to 1.3 in ZnO, though changes over 0.2 eV within a host all had the right sign. Ten widths in GaN were within 11% on average, but their order was unreliable.", "cross_sections": "Missed badly. 30 of 44 got a value. The 16 that release under three times their relaxation energy were off by a median factor of 10, and by up to 10⁵. The other 14 were off by a median factor of about 6,000, and by up to 10¹⁰ or more, nearly all too low, as were all 7 at attractive centres.", "barriers": "Missed. The cross-sections' own had a value for only 11, which missed by 0.02 eV on average, or as much as their size. Of the 16 classical barriers on the curves, 8 were under 0.1 eV, and the rest were 0.12 to 2.3 eV. So a high barrier or a small cross-section here doesn't show that the real capture is slow."}, "known_error": "A random sample, of 69 levels of 25 defects, was repeated in HSE06 in a cell about twice as large, at one k-point. In gaps over 2 eV the levels moved by 0.3% of the gap on average, the relaxation energies by 1.5% of their mean and the barriers by 5% of theirs. In narrower gaps those were 1.3%, 7% and 27%, the last mostly in a few cases. Cross-sections typically moved under twofold, but at worst by over 10⁵ (in Ge). By the later, fuller set of those repeats, about one in nine distances between the minima, and one in seven Huang–Rhys factors, moved by 10% or more. Searching 26 crossings in all coordinates changed their barriers by about 20% of their mean, and lowered 5 by over 0.1 eV. In a small cell, VASP's HSE06 repeated 172 sums of the two relaxation energies to 0.3% of their mean in the wider gaps, and to 0.5% in the narrower. In one more it ended in another electronic state, and was 55% higher. A barrier that rests on an extended curve is rough. Searching 61 defects again, with three times the random moves, found a lower state at 7 of their 183 stable charges (4%).", "definitions": "Q is the mass-weighted distance along the straight line from the higher charge's minimum (x = 0) to the lower's (x = 1). A charge's relaxation energy is its energy at the other's structure above its own minimum. Its phonon energy is from the cell's curvature along Q about that minimum, and its Huang–Rhys factor counts the phonons in its relaxation. A barrier on the curves is the least classical energy at which the two states meet, with the carrier at its band's edge. Tunnelling or a crossing off the line can make a real activation energy far lower, and a repulsive centre's field adds to it. Marcus's is (released − λ)²/4λ, for the mean relaxation energy λ, where the two are within twofold. A capture is inverted if it releases more than the final charge's relaxation energy. Light's energies are vertical ones, between the level and that band's edge. They're given where they lie in the gap and both charges keep the carrier on the defect, and don't show that it glows. A width is at half height, for a Gaussian. It takes one vibration along the line for all those in the cell, and so is narrower than they would give wherever soft and stiff ones both take part. A cross-section is for direct capture by many phonons alone, into one final structure, and is the coefficient over √(3kT/m), with the density-of-states mass. It leaves out capture through excited or hydrogen-like states, other vibrations, Auger capture and light, so a real one can be far larger. The carrier is taken to be in its band, though many oxides trap holes by themselves. A host's atom between the sites, with an empty site beside it, has sometimes just swung aside by about 1 Å, with its bonds whole. A small v is a vacancy.", "band_gap_eV": {"HSE06": 5.3, "DD-r²SCAN": 5.59, "HISS": 6.02, "r²SCAN": 4.36}, "level_above_valence_band_eV": {"HSE06": 0.82, "DD-r²SCAN": 0.99, "HISS": 1.1, "r²SCAN": 0.42}, "distance_between_the_minima_u½Å": {"HSE06": 0.61, "DD-r²SCAN": 0.62, "HISS": 0.64, "r²SCAN": 0.59}, "longest_move_of_an_atom_Å": {"HSE06": 0.13, "DD-r²SCAN": 0.13, "HISS": 0.13, "r²SCAN": 0.12}, "states": [{"charge": 1, "net_spin_μB": 1, "structure_in_HSE06": "One H lies between the sites, with 1 N at 1.07 Å and 1 C at 1.19 Å. One N lies 0.34 Å from a 4-fold site of C, with 1 H at 1.07 Å and 3 C at 1.49 Å. Those two atoms are 1.07 Å apart.", "relaxation_energy_eV": {"HSE06": 0.49, "DD-r²SCAN": 0.5, "HISS": 0.58, "r²SCAN": 0.42}, "phonon_energy_meV": {"HSE06": 129, "DD-r²SCAN": 131, "HISS": 141, "r²SCAN": 121}, "Huang_Rhys_factor": {"HSE06": 3.8, "DD-r²SCAN": 3.8, "HISS": 4.1, "r²SCAN": 3.5}}, {"charge": 0, "net_spin_μB": 0, "structure_in_HSE06": "One H lies between the sites, with 1 C at 1.03 Å. One N lies 0.47 Å from a 4-fold site of C, with 1 H at 1.31 Å and 3 C at 1.45 Å. Those two atoms are 1.31 Å apart.", "relaxation_energy_eV": {"HSE06": 0.69, "DD-r²SCAN": 0.74, "HISS": 0.85, "r²SCAN": 0.61}, "phonon_energy_meV": {"HSE06": 139, "DD-r²SCAN": 142, "HISS": 151, "r²SCAN": 133}, "Huang_Rhys_factor": {"HSE06": 5.0, "DD-r²SCAN": 5.2, "HISS": 5.7, "r²SCAN": 4.6}}], "electron_capture": {"reaction": "N_C–H_i(+1) + e⁻ → N_C–H_i(0)", "centre": "attractive", "energy_released_eV": {"HSE06": 4.48, "DD-r²SCAN": 4.6, "HISS": 4.92, "r²SCAN": 3.93}, "barrier_on_the_curves_eV": {"HSE06": "over 2.5", "DD-r²SCAN": "over 2.5", "HISS": "over 2.5", "r²SCAN": "over 2.5"}, "Marcus's_barrier_eV": {"HSE06": "over 2.5", "DD-r²SCAN": "over 2.5", "HISS": "over 2.5", "r²SCAN": "over 2.5"}, "emitted_light_eV": {"HSE06": 3.79, "DD-r²SCAN": 3.86, "HISS": 4.07, "r²SCAN": 3.32}, "its_width_at_0_K_eV": {"HSE06": 0.65, "DD-r²SCAN": 0.67, "HISS": 0.71, "r²SCAN": 0.62}, "absorbed_light_that_frees_the_carrier_eV": {"HSE06": 4.97, "DD-r²SCAN": 5.1, "HISS": 5.5, "r²SCAN": 4.36}, "doubts_on_the_cross_section": "In HSE06 the capture releases over three times its relaxation energy, where one vibration gives far too little, and other routes usually take over. An attractive centre often captures much faster through its hydrogen-like states.", "direct_multiphonon_cross_section_at_300_K_cm²": {"HSE06": "under 1e-24", "DD-r²SCAN": "under 1e-24", "HISS": "under 1e-24", "r²SCAN": "under 1e-24"}, "in_HSE06": {"coupling_eV_per_u½Å": 0.16, "coupling_taken_at": "N_C–H_i(0)", "Sommerfeld_factor_at_300_K": 17.0}}, "hole_capture": {"reaction": "N_C–H_i(0) + h⁺ → N_C–H_i(+1)", "centre": "neutral", "energy_released_eV": {"HSE06": 0.82, "DD-r²SCAN": 0.99, "HISS": 1.1, "r²SCAN": 0.42}, "barrier_on_the_curves_eV": {"r²SCAN": 0.0}, "Marcus's_barrier_eV": {"HSE06": 0.02, "DD-r²SCAN": 0.05, "HISS": 0.05, "r²SCAN": 0.0}, "emitted_light_eV": {"HSE06": 0.33, "DD-r²SCAN": 0.49, "HISS": 0.52}, "absorbed_light_that_frees_the_carrier_eV": {"HSE06": 1.51, "DD-r²SCAN": 1.73, "HISS": 1.95, "r²SCAN": 1.04}, "direct_multiphonon_cross_section_at_300_K_cm²": {"HSE06": 6.1e-16, "DD-r²SCAN": 1.7e-16, "HISS": 1.3e-16, "r²SCAN": 1.5e-15}, "its_range_among_the_hybrids_in_decades": 0.7, "in_HSE06": {"coupling_eV_per_u½Å": 0.053, "coupling_taken_at": "N_C–H_i(+1)", "Sommerfeld_factor_at_300_K": 1.0, "coefficient_at_300_K_cm³_per_s": 9.1e-09, "cross_section_cm²": {"150 K": 8.6e-16, "450 K": 5.1e-16}, "its_activation_energy_near_300_K_eV": -0.01}}, "agreement_between_methods": {"the_level_lies": {"in the gap's lower half": "HSE06, DD-r²SCAN, HISS and r²SCAN"}, "the_lower_barrier_on_the_curves_is": {"the hole's": "HSE06, DD-r²SCAN, HISS and r²SCAN"}, "the_electron's_capture_is": {"inverted": "HSE06, DD-r²SCAN, HISS and r²SCAN"}, "the_hole's_capture_is": {"inverted": "HSE06, DD-r²SCAN, HISS and r²SCAN"}, "range_of_λ_among_the_hybrids_as_percent_of_its_mean": 19}, "atoms_in_HSE06": {"orbital_that_takes_the_carrier": "By Löwdin's projections at x = 0.5 and one k-point, which can make like atoms differ, it has 37% on C1 (mostly p) and 33% on N1 (mostly p), and 3% on the half of the atoms that is furthest from the defect.", "bonds_and_near_distances_that_change_most_Å_from_+1_to_0": ["H1–N1 1.072 → 1.310", "C1–H1 1.193 → 1.033", "C3–N1 1.492 → 1.449", "C2–N1 1.492 → 1.449", "C4–N1 1.492 → 1.449", "C6–C5 1.529 → 1.507"], "columns": "atom | place at x = 0, in Å from the defect's middle | move to x = 1, in Å | moments at x = 0 and 1, in μB", "nearest_atoms": ["N1 | 0.31 0.31 0.31 | 0.07 0.07 0.07 | 0.21 0.00", "H1 | -0.31 -0.31 -0.31 | -0.06 -0.06 -0.06 | 0.05 0.00", "C1 | -1.00 -1.00 -1.00 | 0.03 0.03 0.03 | 0.38 0.00", "C2 | 1.06 -0.74 1.06 | -0.01 0.03 -0.01 | 0.01 0.00", "C3 | 1.06 1.06 -0.74 | -0.01 -0.01 0.03 | 0.01 0.00", "C4 | -0.74 1.06 1.06 | 0.03 -0.01 -0.01 | 0.01 0.00", "C5 | -1.72 -1.72 0.08 | -0.01 -0.01 -0.02 | 0.03 0.00", "C6 | -2.60 -2.60 -0.79 | 0.00 0.00 0.00 | 0.03 0.00"]}, "curves_in_HSE06": {"columns": "x | Q in u½Å | the cell's energy in eV above its own minimum, of N_C–H_i(+1) | of N_C–H_i(0). Brackets mark a point that the curve leaves out, as one charge's electrons are changing their state there or before it, and a dash one that wasn't obtained.", "points": ["-1.27 | -0.77 | 2.674 | 4.668", "-1.02 | -0.62 | 1.464 | 3.289", "-0.75 | -0.46 | 0.658 | 2.245", "-0.48 | -0.29 | 0.226 | 1.524", "0.00 | 0.00 | 0.000 | 0.692", "0.25 | 0.15 | 0.040 | 0.403", "0.50 | 0.30 | 0.143 | 0.188", "0.75 | 0.46 | 0.294 | 0.050", "1.00 | 0.61 | 0.493 | 0.000", "1.43 | 0.87 | 0.971 | 0.172", "1.78 | 1.08 | 1.584 | 0.636", "2.12 | 1.29 | (2.465) | 1.436", "2.44 | 1.49 | (3.718) | 2.642"]}, "host_crystal": {"primitive_cell_Å": ["0.0000 1.7799 -1.7799", "-1.7799 -1.7799 0.0000", "0.0000 1.7799 1.7799"], "supercell_matrix": [[-3, 0, 3], [-3, 0, -3], [-3, -6, -3]], "nearest_image_Å": 10.7, "means_over_directions_in_r²SCAN": {"optical_permittivity": 5.78, "static_permittivity": 5.78}, "masses_of_one_band_and_valley_in_HSE06": {"electron": {"density_of_states": 0.48, "harmonic_mean": 0.37}, "hole": {"density_of_states": 0.61, "harmonic_mean": 0.33}}}, "run_times": ["HSE06 relaxation and search for lower electronic states in our DFT code, 3 runs (217 atoms): 27 to 34 s each on one H100.", "HSE06 in our DFT code: both charges' relaxations, the points of both curves, and the searches for lower electronic states (217 atoms): 226 s on one H100.", "HSE06 relaxation of the perfect supercell, and band edges in the primitive cell, in our DFT code (216 atoms): 11 s on one H200.", "HSE06 electron–phonon couplings with the band edges in our DFT code (217 atoms): 174 s on one H100.", "DD-r²SCAN in our DFT code: both charges' relaxations, the points of both curves, and the searches for lower electronic states (217 atoms): 323 s on one H100.", "DD-r²SCAN relaxation of the perfect supercell, and band edges in the primitive cell, in our DFT code (216 atoms): 16 s on one H200.", "HISS in our DFT code: both charges' relaxations, the points of both curves, and the searches for lower electronic states (217 atoms): 326 s on one H100.", "HISS relaxation of the perfect supercell, and band edges in the primitive cell, in our DFT code (216 atoms): 32 s on one H200.", "r²SCAN in our DFT code: both charges' relaxations, the points of both curves, and the searches for lower electronic states (217 atoms): 1,354 s on 32 vCPUs (AMD EPYC 9755).", "r²SCAN relaxation of the perfect supercell, and band edges in the primitive cell, in our DFT code (216 atoms): 22 s on 32 vCPUs (AMD EPYC)."]}